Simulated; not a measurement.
{"formula": "Bi3O4Cl", "space_group": "C2/c", "property": "relaxed structure and ground state", "method": {"name": "r²SCAN0", "program": "dft", "in_general": "The crystal is relaxed with density functional theory in a plane-wave PAW code, using r²SCAN0, a hybrid of r²SCAN with a quarter of exact exchange, with spin. DFT starts from a learned potential's guess (PET-MAD or PET-OMat) where that lies near the starting structure, and from the starting structure too where the guess goes far. A few collinear magnetic orders are tried wherever a moment survives, and the relaxation keeps the starting symmetry unless such an order lowers it. All this is at 0 K, for perfectly ordered crystals, without zero-point energy, spin–orbit coupling, a Hubbard U or long-range dispersion forces. Here r²SCAN relaxes each crystal first and searches its magnetic orders. r²SCAN0 then relaxes it again on a coarser k-mesh, and its energy is corrected to the usual mesh by the change that r²SCAN shows between the two. In HSE06, where we tested it, that leaves an error of about 2 meV per atom in an insulator, and up to 20 in a metal. Where both functionals give a crystal no moments and a gap of over 0.15 eV, and r²SCAN shows that the coarser mesh displaces its structure, that is corrected in the same way.", "caveats": ["Here k is in the reciprocal axes of the conventional cell. r²SCAN0 is meant for wide gaps. In our tests, those that it put under 5 eV were 0.8 eV too wide on average.", "Spin–orbit coupling, which is left out, may narrow this gap. In our tests on 266 insulators with bismuth, pooled over methods from PBE and r²SCAN to hybrids and G₀W₀, it took 0.45 eV off the gap in the median, and up to 1.7."]}, "structure": {"cell": {"a": 19.408, "b": 5.646, "c": 5.707, "beta": 104.81}, "sites": [["Bi", "4e", 0, 0.6987, 0.25], ["Bi", "8f", 0.1456, 0.2038, 0.4358], ["O", "8f", 0.0636, 0.4279, 0.4747], ["O", "8f", 0.0948, 0.0382, 0.113], ["Cl", "4c", 0.25, 0.25, 0]], "relaxed_in": "r²SCAN0", "starting_structure": "a measured one from the Crystallography Open Database", "before_relaxation": {"space_group": "C2/c", "cell": {"a": 19.281, "b": 5.648, "c": 5.695, "beta": 105.65}, "sites": [["Bi", "4e", 0, 0.7075, 0.25], ["Bi", "8f", 0.1466, 0.2078, 0.4332], ["O", "8f", 0.0651, 0.4337, 0.4794], ["O", "8f", 0.0931, 0.0381, 0.1074], ["Cl", "4c", 0.25, 0.25, 0]]}}, "values": {"volume_Å3_per_atom": 18.89, "density_g_per_cm3": 7.98, "formation_energy_eV_per_atom": -1.275, "band_gap_eV": 4.8, "least_direct_gap_eV": 4.8, "magnetic_order": "none"}, "measured": ["Measured at an unlisted temperature: a = 19.281 Å, b = 5.648 Å, c = 5.695 Å and β = 105.65° (Zeitschrift für Kristallographie - New Crystal Structures 213, 695, 1998; COD 8101670). The relaxed volume is 1.2% larger. In the measured cell, the relaxed fractional coordinates put every atom within 0.05 Å of its measured place."], "notes_on_the_results": {"notes": ["Relaxed Bi₃O₄Cl: space group C2/c, 16 atoms in the primitive cell, 18.89 Å³ per atom, 7.98 g/cm³", "Neighbours: Bi1 has 8 O (4 at 2.17 to 2.34 and 4 at 2.82 to 2.90 Å). Bi2 has 3 O (1 at 2.08 and 2 at 2.09 Å), 4 Cl at 3.23 to 3.66 Å and 3 Bi (2 at 3.67 and 1 at 3.75 Å) [1 more O at 3.41 Å]. O1 has 3 Bi (1 at 2.09, 1 at 2.17 and 1 at 2.34 Å). O2 has 4 Bi (2 at 2.08 to 2.09 and 2 at 2.82 to 2.90 Å, the nearest two 123° apart). Cl has 8 Bi at 3.23 to 3.66 Å. The shortest Bi–Bi distance is 3.63 Å.", "Formation energy: −1.275 eV per atom, from rhombohedral Bi (space group R-3m), O₂ molecules and Cl₂ molecules.", "Magnetism: no moments.", "r²SCAN had relaxed the crystal to 19.09 Å³ per atom.", "Band gap (r²SCAN0): 4.80 eV, direct, at the zone-boundary point k = (1, 0, 0). Spin–orbit coupling, which is left out, may narrow this gap. In our tests on 266 insulators with bismuth, pooled over methods from PBE and r²SCAN to hybrids and G₀W₀, it took 0.45 eV off the gap in the median, and up to 1.7. On this structure r²SCAN's gap is 3.20 eV, from the zone-boundary point k = (0.5, 0.5, 0) to the zone-boundary point k = (1, 0, 0), and its least direct gap is 3.22 eV. Here k is in the reciprocal axes of the conventional cell. r²SCAN0 is meant for wide gaps. In our tests, those that it put under 5 eV were 0.8 eV too wide on average."]}, "run_times": {"this_calculation": ["r²SCAN single point, 2 runs (16 atoms): 4 s (9 k-points) and 10 s (36 k-points, spin-polarised) on 4 vCPUs (AMD EPYC).", "r²SCAN single point (16 atoms, 128 k-points): 8 s on 16 vCPUs (AMD EPYC).", "r²SCAN relaxation, 2 runs (16 atoms): 17 s (128 k-points, 2 steps) and 24 s (36 k-points, 8 steps) on 4 vCPUs (Intel Xeon 6975P-C).", "r²SCAN0 relaxation (16 atoms, 9 k-points, 7 steps): 51 s on 16 vCPUs (AMD EPYC).", "r²SCAN single point with band energies (16 atoms, 36 k-points, bands at 85 k-points): 10 s on 16 vCPUs (AMD EPYC).", "r²SCAN single point with band energies, 2 runs (16 atoms, 36 k-points): 8 s (bands at 21 k-points) and 8 s (bands at 15 k-points) on 4 vCPUs (AMD EPYC).", "r²SCAN0 single point with band energies (16 atoms, 20 k-points, bands at 4 k-points): 18 s on 16 vCPUs (AMD EPYC).", "Together these used 28 vCPU-minutes."]}}